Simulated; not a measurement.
{"formula": "Tl2MgHfO6", "space_group": "R3", "property": "band gap", "method": {"name": "HSE06, without phonons or spin–orbit coupling, but for the values that name the coupling", "program": "dft", "known_error": "In our tests on 150 semiconductors to which it gave 1 to 4 eV, HSE06 missed the measured gap by 0.3 eV on average, and was up to about 1 eV too narrow in ionic ones."}, "notes": ["The change that spin–orbit coupling makes to the gap is from HSE06 made self-consistent with it."], "values": {"band_gap_eV": 2.35, "gap_type": "direct", "valence_top_at": "Γ", "conduction_bottom_at": "Γ", "least_direct_gap_eV": 2.35, "band_gap_with_spin_orbit_eV": 2.33, "least_direct_gap_with_spin_orbit_eV": 2.33}, "structure": {"cell": {"a": 5.512, "c": 14.432}, "sites": [["Tl", "3a", 0, 0, 0], ["Tl", "3a", 0, 0, 0.4928], ["Mg", "3a", 0, 0, 0.7183], ["Hf", "3a", 0, 0, 0.2212], ["O", "9b", 0.0552, 0.3479, 0.2907], ["O", "9b", 0.0588, 0.7053, 0.7907]], "relaxed_in": "r²SCAN", "starting_structure": "a calculated one from the Alexandria database"}, "ground_state": {"method": "r²SCAN", "program": "dft", "energy_above_hull_meV_per_atom": 58, "band_gap_eV": 1.49, "band_gap_with_spin_orbit_eV": 1.46, "magnetic_order": "none"}, "run_times": {"this_property": ["HSE06 single point with band energies, 2 runs (10 atoms): 13 s (3×3×3 k-mesh, bands at 1 k-point) and 53 s (5×5×5 k-mesh, bands at 4 k-points) on 16 vCPUs (Intel Xeon).", "HSE06+SOC single point with band energies (10 atoms, 3×3×3 k-mesh, bands at 1 k-point): 67 s on 16 vCPUs (Intel Xeon).", "Together these used 35 vCPU-minutes."]}}